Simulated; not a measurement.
{"formula": "MgAg7Zn2Sb2", "space_group": "Cmmm", "property": "Bader charges", "method": {"name": "r²SCAN, with Bader's analysis of the density", "program": "our DFT code", "known_error": "In our tests on over 100 crystals, our DFT code's and VASP's mean charges of an element differed by 0.01 e in the median, and by about 0.3 e at most, in perchlorates, where our DFT code's match a calculation with all the electrons."}, "notes": ["Sites are numbered by element in the order of the structure's list, and are given only where an element's atoms differ by 0.05 e or more.", "A Bader charge is not an oxidation state: in a salt it's usually smaller, and in an alloy it also counts how the atoms share the space.", "Our own script averages the atoms' charges, and gives any maximum of the density on a bond between two like atoms of a non-metal or metalloid to those atoms.", "Electrons between the atoms, as in an electride, count as an atom's unless the density has a maximum there.", "The values leave out spin–orbit coupling."], "values": {"mean_charges_e": {"Mg": 1.58, "Ag": -0.26, "Zn": 0.32, "Sb": -0.2}, "charges_of_unlike_sites_e": {"Ag1": -0.48, "Ag2": -0.07, "Ag3": -0.3}, "mean_basin_volumes_Å3": {"Mg": 6.2, "Ag": 20.1, "Zn": 14.8, "Sb": 24.9}}, "structure": {"cell": {"a": 5.818, "b": 5.889, "c": 13.189}, "sites": [["Mg", "2a", 0, 0, 0], ["Ag", "2b", 0.5, 0, 0], ["Ag", "4h", 0.264, 0, 0.5], ["Ag", "8m", 0.25, 0.25, 0.1566], ["Zn", "4l", 0, 0.5, 0.3182], ["Sb", "4k", 0, 0, 0.3191]], "relaxed_in": "r²SCAN", "starting_structure": "a calculated one from the Alexandria database"}, "ground_state": {"method": "r²SCAN", "program": "our DFT code", "energy_above_hull_meV_per_atom": 120, "magnetic_order": "none"}, "run_times": {"this_property": ["Our DFT code, r²SCAN single point with Bader charges (12 atoms, 432 k-points): 15 s on 16 vCPUs (Intel Xeon)."]}}